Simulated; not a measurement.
{"formula": "YMgCu4", "space_group": "F-43m", "property": "orbital make-up of the electronic states", "method": {"name": "r²SCAN, with Löwdin's projections of the states", "program": "our DFT code", "known_error": "In our tests on 61 crystals, our DFT code and VASP agreed within 0.05 eV on a centre and 1 point on a share nine times in ten, but another choice of orbitals often changes a share by 10 to 60% of itself, and typically moves a centre by 0.1 eV, or by 0.3 for an early metal's d and 0.7 for a metal's p."}, "notes": ["Our DFT code projects the states on free atoms' orbitals, made orthogonal by Löwdin's method, and our own script averages over energy, so counts and shares are approximate.", "A shell's centre is the mean energy of the middle 80% of its filled states, over all its element's atoms, and its marks are the means around their 10% and 90% points. Its count includes its share of the bonds, so a formally empty shell has one too.", "Energies are from the Fermi level, and states are counted down to −12 eV, or −17 for Y 4d. A shell may have gaps between its marks, so its centre is a mean and needn't be a level. Weight in a distant band can pull a mark far out, and the centre too.", "Densities of states are of both spins, and are converged to about 5%, except beside narrow peaks and in dips. Those at the Fermi level are averaged over about 0.1 eV, so beside a steep edge they take in its tail.", "The d shell of Y is wide enough to take in part of the neighbours' states, so its weight in the filled states and at the Fermi level can be too high."], "caution": "Some of these results are doubtful; see the notes after them.", "structure": {"cell": {"a": 7.168}, "sites": [["Y", "4a", 0, 0, 0], ["Mg", "4c", 0.25, 0.25, 0.25], ["Cu", "16e", 0.6237, 0.6237, 0.6237]], "relaxed_in": "r²SCAN", "starting_structure": "a calculated one from the Materials Project"}, "values": {"filled_shells": {"Y 4d": {"electrons_per_atom": 2.6, "centre_eV": -2.53, "lower_mark_eV": -5.1, "upper_mark_eV": -0.4}, "Cu 3d": {"electrons_per_atom": 9.8, "centre_eV": -3.17, "lower_mark_eV": -4.2, "upper_mark_eV": -2.2}}, "states_at_the_fermi_level_per_eV_per_atom": 0.39, "mean_states_per_eV_per_atom_in_ranges_from_the_fermi_level": {"−1.5 to 0 eV": 0.4, "−0.3 to 0 eV": 0.44, "0 to 0.3 eV": 0.44, "0 to 1.5 eV": 0.38}, "shares_at_the_fermi_level_percent": {"Y 4d": 29, "Cu 3d": 16, "the rest": 55}, "states_at_the_fermi_level_per_eV_per_atom_of_its_element": {"Y 4d": 0.69, "Cu 3d": 0.092}}, "ground_state": {"method": "r²SCAN", "program": "our DFT code", "energy_above_hull_meV_per_atom": 0, "magnetic_order": "none"}, "notes_on_the_results": {"notes": ["Within 1.5 eV of the Fermi level the density of states, per eV and atom and averaged over about 0.1 eV, is highest (0.60) at +1.35 eV. Within 1.5 eV of the Fermi level it is lowest (0.22) at +0.55 eV.", "The rest of the states lies in shells that aren't named, such as most elements' outer s, or in no orbital, as between the atoms. At the Fermi level it is so large that the named shells are a poor description. Most metals' empty p shells aren't projected on, so their neighbours' counts and shares take in part of that weight."]}, "run_times": {"this_property": ["Our DFT code, r²SCAN single point with density of states (6 atoms, 9×9×9 k-mesh, 16×16×16 k-mesh for the density of states): 34 s on 4 vCPUs (Intel Xeon)."]}}